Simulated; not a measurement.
{"formula": "Cu2P3O10", "space_group": "P2_1/m", "property": "plasma frequency and Fermi velocity", "method": {"name": "r²SCAN", "program": "The DFT code and BoltzTraP2 26.3.1", "known_error": "In our tests on 28 metals, its plasma frequencies missed the measured ones by 13% in the median and were mostly too high, most of all in the magnets Fe and FeSn, at 1.7 and 2.6 times the measured."}, "notes": ["BoltzTraP2 interpolated the bands from 1306 irreducible k-points. The sums over the Fermi surface are at 300 K, without spin–orbit coupling. The plasma frequency is Drude's, unscreened. All electrons are taken to have one mean free path λ, which isn't calculated. Correlations that make electrons heavier are left out.", "These are the figures of the magnetic order that is given, and can change much with that order.", "The remaining notes are on the crystal's structure and ground state.", "Without a U, r²SCAN can turn an insulating oxide or halide with moments into a metal.", "r²SCAN can give a metal moments that are too large, or that the real one lacks, and can choose the wrong order."], "caution": "Some of these results are doubtful; see the notes after them.", "structure": {"cell": {"a": 4.654, "b": 8.191, "c": 8.964, "beta": 100.68}, "sites": [["Cu", "4f", 0.0612, 0.0667, 0.3284], ["P", "2e", 0.3199, 0.25, 0.8162], ["P", "2e", 0.4825, 0.25, 0.1487], ["P", "2e", 0.598, 0.25, 0.5424], ["O", "2e", 0.2845, 0.25, 0.4461], ["O", "2e", 0.5292, 0.25, 0.9762], ["O", "2e", 0.5661, 0.25, 0.7142], ["O", "2e", 0.8039, 0.25, 0.2373], ["O", "4f", 0.1519, 0.0945, 0.7972], ["O", "4f", 0.2383, 0.5945, 0.4833], ["O", "4f", 0.3293, 0.094, 0.1769]], "relaxed_in": "r²SCAN", "starting_structure": "a calculated one from the Materials Project"}, "values": {"plasma_frequency_eV": 0.34, "rms_fermi_velocity_1e5_m_per_s": 0.74, "resistivity_times_mean_free_path_1e-16_ohm_m2": 328, "lowest_plasma_frequency_eV": 0.22, "highest_plasma_frequency_eV": 0.48, "resistivity_times_mean_free_path_along_best_axis_1e-16_ohm_m2": 186, "resistivity_times_mean_free_path_along_worst_axis_1e-16_ohm_m2": 691, "spin_polarisation_of_current_percent": -100}, "ground_state": {"method": "r²SCAN", "program": "dft", "energy_above_hull_meV_per_atom": 52, "magnetic_order": "ferromagnetic", "kind_of_order_is_decided_in_this_method": false}, "notes_on_the_results": {"notes": ["The plasma frequency is 0.48 eV at 6° from a, 0.28 along b and 0.22 at 6° from the normal to the ab plane, with a root mean square of 0.34.", "The resistivity times λ is 186 × 10⁻¹⁶ Ω m² at 6° from a, 430 along b and 691 at 6° from the normal to the ab plane, with a harmonic mean of 328.", "The mean plasma frequency is 0.00 eV for the majority spin and 0.34 eV for the minority spin, which add in squares. In these sums the two spins have 0.00 and 0.09 states per eV and atom. With one relaxation time, the current's spin polarisation is 100%, in favour of the minority spin.", "In this method it has few carriers, whose number rests on a slight overlap of the bands, so these figures are only rough.", "The remaining notes are on the crystal's structure and ground state.", "The magnetic order is undecided, since the lowest states are too close to rank with confidence."]}, "run_times": {"this_property": ["r²SCAN single point with band energies, 11 runs (30 atoms, 384 k-points, spin-polarised): from 66 s (bands at 78 k-points) to 1.8 min (bands at 320 k-points) on 16 vCPUs (AMD EPYC), summing to 17 min.", "BoltzTraP2, band interpolation and Boltzmann transport, 4 runs (30 atoms, 6 bands): from 3 s (78 irreducible k-points) to 9 s (1,306 irreducible k-points) on 4 vCPUs (AMD EPYC), summing to 18 s.", "Together these used 4.5 vCPU-hours."]}}